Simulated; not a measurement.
{"formula": "C2H6O2", "space_group": "P2_12_12_1", "property": "spin–orbit splittings at the band edges", "method": {"name": "r²SCAN with spin–orbit coupling", "program": "dft", "known_error": "In our tests on 11 semiconductors with no atom heavier than tellurium, r²SCAN's split-off energies were typically 5% under the measured ones (in Carrier and Wei, arXiv:cond-mat/0403409), while its gaps are usually too narrow, and its spin splittings have had only one test against measurement (Sakano et al., arXiv:1205.3005)."}, "notes": ["The bands, and so the gap, were made self-consistent with spin–orbit coupling, with no atom moved.", "Coordinates of k are in the reciprocal axes of the conventional cell.", "The remaining notes are on the crystal's structure and ground state.", "In a crystal of molecules, the gap in r²SCAN+rVV10 was typically 35 to 45% narrower than by G₀W₀ in our tests."], "structure": {"cell": {"a": 4.803, "b": 6.724, "c": 9.124}, "sites": [["C", "4a", 0.0257, -0.0099, 0.3712], ["C", "4a", 0.1009, 0.9786, 0.5315], ["H", "4a", 0.0122, 0.8437, 0.5798], ["H", "4a", 0.0934, 0.6014, 0.8026], ["H", "4a", 0.1069, 0.8591, 0.3144], ["H", "4a", 0.122, 0.1219, 0.3224], ["H", "4a", 0.1612, 0.3726, 0.6228], ["H", "4a", 0.1717, 0.0289, 0.0421], ["O", "4a", 0.0054, 0.649, 0.894], ["O", "4a", 0.2318, 0.5056, 0.6502]], "relaxed_in": "r²SCAN+rVV10", "starting_structure": "a measured one from the Crystallography Open Database"}, "values": {"r²SCAN_gap_without_the_coupling_eV": 6.21, "r²SCAN_gap_with_the_coupling_eV": 6.21, "valence_top_at": "near k = (0.38, 0, 0)", "conduction_bottom_at": "Γ", "valence_spin_splitting_meV": 1, "conduction_spin_splitting_meV": 0, "conduction_spin_splitting_coefficient_α_eV_Å": "under 0.05"}, "ground_state": {"method": "r²SCAN+rVV10", "program": "dft", "energy_above_hull_meV_per_atom": 157, "magnetic_order": "none"}, "notes_on_the_results": {"notes": ["Without the coupling, neither edge is a threefold level that lies clear of the other bands, so no split-off energy is given.", "Spins at the valence edge: the band's two branches lie within 1 meV of each other. The edge lies 0.164 Å⁻¹ from the zone-boundary point k = (0.5, 0, 0), where time reversal makes them meet, and 34 meV higher than the band there. That is more than the splitting, so the edge has been moved by something else, and no linear coefficient describes it.", "Spins at the conduction edge: the band's two branches lie within 1 meV of each other. Near Γ they have no splitting that is linear in k, or one with a coefficient under 0.05 eV Å.", "The remaining notes are on the crystal's structure and ground state.", "Its volume ends 8% smaller than in the measured structure from which it began. The calculation leaves out thermal and zero-point expansion."]}, "run_times": {"this_property": ["r²SCAN single point (40 atoms, 36 k-points): 8 s on 4 vCPUs (Intel Xeon).", "r²SCAN single point (40 atoms, 120 k-points): 8 s on 16 vCPUs (AMD EPYC).", "r²SCAN single point with band energies (40 atoms, 36 k-points, bands at 69 k-points): 13 s on 16 vCPUs (AMD EPYC).", "r²SCAN single point with band energies (40 atoms, 36 k-points, bands at 10 k-points): 17 s on 4 vCPUs (Intel Xeon).", "r²SCAN+SOC single point with band energies (40 atoms, 36 k-points, with a search for the band edges over many further k-points): 44 s on 16 vCPUs (AMD EPYC).", "Together these used 19 vCPU-minutes."]}}